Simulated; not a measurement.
{"formula": "Hf7TiO16", "space_group": "P1", "property": "spin–orbit splittings at the band edges", "method": {"name": "r²SCAN with spin–orbit coupling", "program": "dft", "known_error": "In our tests on 11 semiconductors with no atom heavier than tellurium, r²SCAN's split-off energies were typically 5% under the measured ones (in Carrier and Wei, arXiv:cond-mat/0403409), while its gaps are usually too narrow, and its spin splittings have had only one test against measurement (Sakano et al., arXiv:1205.3005)."}, "notes": ["The bands, and so the gap, were made self-consistent with spin–orbit coupling, with no atom moved.", "Coordinates of k are in the reciprocal axes of the conventional cell.", "The remaining notes are on the crystal's structure and ground state.", "In a wide-gap oxide of Ti, V, Nb, Ta, Mo or W, the gap in r²SCAN is typically 0 to 15% below the measured edge of absorption, by our tests."], "structure": {"cell": {"a": 7.06, "b": 7.124, "c": 7.235, "alpha": 118.87, "beta": 119.17, "gamma": 90.49}, "sites": [["Hf", "1a", 0, 0, 0], ["Hf", "1a", 0.0075, 0.5163, 0.0634], ["Hf", "1a", 0.0269, 0.5351, 0.5632], ["Hf", "1a", 0.4781, 0.4805, 0.4979], ["Hf", "1a", 0.4913, 0.5043, 0.9958], ["Hf", "1a", 0.5164, 0.0303, 0.5565], ["Hf", "1a", 0.9709, 0.9864, 0.4948], ["Ti", "1a", 0.5167, 0.0335, 0.071], ["O", "1a", 0.0901, 0.3517, 0.2545], ["O", "1a", 0.1578, 0.5201, 0.8902], ["O", "1a", 0.1704, 0.915, 0.8098], ["O", "1a", 0.2937, 0.1664, 0.6597], ["O", "1a", 0.3516, 0.706, 0.3921], ["O", "1a", 0.3646, 0.1249, 0.3001], ["O", "1a", 0.3793, 0.6273, 0.7487], ["O", "1a", 0.4819, 0.3355, 0.1593], ["O", "1a", 0.5891, 0.8594, 0.2433], ["O", "1a", 0.6491, 0.0246, 0.9026], ["O", "1a", 0.6568, 0.4096, 0.7998], ["O", "1a", 0.8001, 0.6686, 0.6678], ["O", "1a", 0.8363, 0.2129, 0.3938], ["O", "1a", 0.8638, 0.6293, 0.3029], ["O", "1a", 0.8755, 0.1294, 0.7555], ["O", "1a", 0.9851, 0.8443, 0.1669]], "relaxed_in": "r²SCAN", "starting_structure": "an ordered model of a disordered alloy, made by putting other elements into a structure from the Materials Project or the Crystallography Open Database and relaxing it with the learned potential PET-OMat"}, "values": {"r²SCAN_gap_without_the_coupling_eV": 3.46, "r²SCAN_gap_with_the_coupling_eV": 3.45, "valence_top_at": "near k = (0.03, 0.02, −0.03)", "conduction_bottom_at": "near k = (−0.11, 0.1, 0.12)", "valence_spin_splitting_meV": 3, "valence_spin_splitting_coefficient_α_eV_Å": 0.06, "conduction_spin_splitting_meV": 7}, "ground_state": {"method": "r²SCAN", "program": "dft", "energy_above_hull_meV_per_atom": 38, "magnetic_order": "none"}, "notes_on_the_results": {"notes": ["Without the coupling, the valence edge at Γ has three levels within 143 meV. With it, the second pair of levels there lies 74 meV lower than the first, and the third 151 meV lower. The closest fit to one threefold level has a split-off energy of 45 meV. That doesn't count as a value, since unrelated levels can fit so small an energy by chance.", "Without the coupling, the conduction edge isn't a threefold level that lies clear of the other bands, so it gets no split-off energy.", "Spins at the valence edge: the band's two branches lie 2.9 meV apart. The edge lies 0.038 Å⁻¹ from Γ, where time reversal makes them meet, and under 1 meV higher than the band there. Near Γ they part by 2αk, with a linear coefficient α of 0.06 eV Å roughly across [2 −3 1] and next to nothing along it. The spins mix Rashba's pattern with a radial one. Their component along any one axis makes up at most 65% of their squared length, with each direction of k weighted by its splitting squared. By the same measure, Rashba's pattern makes up 68%.", "Spins at the conduction edge: the band's two branches lie 7.4 meV apart. The edge lies 0.192 Å⁻¹ from Γ, where time reversal makes them meet, and 8.7 meV lower than the band there. That is more than the splitting, so the edge has been moved by something else, and no linear coefficient describes it."]}, "run_times": {"this_property": ["r²SCAN+SOC single point with band energies (24 atoms, 48 k-points, with a search for the band edges over many further k-points): 2.6 min on 16 vCPUs (AMD EPYC)."]}}